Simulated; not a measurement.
{"formula": "RaVSeS2", "space_group": "Amm2", "property": "relaxed structure and formation energy", "method": {"name": "r²SCAN+rVV10", "program": "dft", "known_error": "On compounds with a large volume per atom in our tests, it missed measured formation enthalpies by 0.06 eV per atom and volumes by 1.7% on average."}, "notes": ["DFT took every step of the relaxation. No distortion of lower symmetry was looked for, except any that an order of spins or orbitals brings, so the crystal may be unstable against one.", "The values with spin–orbit coupling rest on a further run, with no atom moved and the spins started along c. All the others leave it out.", "The hull is built from a list of measured and predicted phases of these elements, in the same method. Most of those were relaxed by a learned potential and then loosely by DFT, which in a few left the potential's cell as it was.", "In our tests the cohesive energies of 22 transition metals missed by 0.4 eV per atom on average, and a compound carries its elements' errors in proportion.", "The states at the Fermi level are averaged over about 0.1 eV.", "A label such as Ra1 counts that element's sites, in the structure's order.", "The formation energy is relative to bcc Ra, bcc V, trigonal Se and orthorhombic S₈.", "Our list of phases has no other structure of this formula, so none was compared.", "Nearly all the compounds of Ra from which the hull is built are copies of like elements' compounds, so a missing competing phase is likelier than usual.", "Radium has no stable isotope, so this crystal is radioactive.", "Without a U, r²SCAN+rVV10 can turn an insulating sulfide or selenide with moments into a metal, as r²SCAN did GaV₄S₈ in our tests, though most such metals had no gap in HSE06 either.", "r²SCAN+rVV10 can give a metal moments that are too large, or that the real one lacks, and can choose the wrong order."], "values": {"formation_energy_eV_per_atom": -1.577, "energy_above_hull_meV_per_atom": 25, "cohesive_energy_eV_per_atom": 4.67, "band_gap_eV": 0.0, "states_at_fermi_level_per_eV_per_atom": 0.43, "unenhanced_sommerfeld_coefficient_mJ_per_K2_per_mol_of_atoms": 1.02, "density_g_per_cm3": 5.83, "volume_Å3_per_atom": 23.92, "magnetic_order": "ferromagnetic", "kind_of_order_is_decided_in_this_method": true, "net_moment_μB_per_formula_unit": 1.01, "formation_energy_with_spin_orbit_eV_per_atom": -1.576, "band_gap_with_spin_orbit_eV": 0.0, "states_at_fermi_level_with_spin_orbit_per_eV_per_atom": 0.44, "dimensions_of_bonding": 3, "is_polar": true, "nearest_neighbours_Å": {"V–S": 2.34, "V–Se": 2.54, "Ra–S": 3.4}, "neighbours": {"Ra1": "8 S (2 at 3.43, 4 at 3.56 and 2 at 3.63 Å) and 4 Se (2 at 3.43 and 2 at 3.45 Å) [RaS₈Se₄ anticuboctahedron]", "Ra2": "8 S at 3.40 to 3.61 Å and 4 Se at 3.52 Å [RaS₈Se₄ anticuboctahedron]", "V": "4 S (1 at 2.34, 2 at 2.37 and 1 at 2.39 Å), 2 Se at 2.54 Å and 2 V at 2.86 and 2.99 Å [VS₄Se₂ octahedron, angles 86 to 95°]", "Se": "2 V at 2.54 Å (72° apart) and 4 Ra (1 at 3.43, 1 at 3.45 and 2 at 3.52 Å)", "S1, S2 and S3": "2 V at 2.34 to 2.39 Å (74 to 80° apart) and 4 Ra at 3.40 to 3.63 Å"}, "lowest_mixture_of_other_formulas": [{"formula": "RaVS3", "space_group": "Cmc2_1", "share_of_atoms": 0.667, "formation_energy_eV_per_atom": -1.666, "structure_is_by_analogy": true}, {"formula": "RaVSe3", "space_group": "Cmc2_1", "share_of_atoms": 0.333, "formation_energy_eV_per_atom": -1.473, "structure_is_by_analogy": true}], "energy_above_that_mixture_meV_per_atom": 25}, "structure": {"cell": {"a": 5.857, "b": 6.848, "c": 11.93}, "sites": [["Ra", "2a", 0, 0, 0], ["Ra", "2b", 0.5, 0, 0.3323], ["V", "4c", 0.2554, 0, 0.6591], ["Se", "4d", 0, 0.2477, 0.2517], ["S", "2a", 0, 0, 0.5086], ["S", "2b", 0.5, 0, 0.8196], ["S", "4e", 0.5, 0.2403, 0.5817]], "relaxed_in": "r²SCAN+rVV10", "before_relaxation": {"source": "a guess, made by putting other elements into another crystal's structure, with its cell estimated from like compounds, by learned potentials and a fit to DFT's volumes", "space_group": "Amm2", "cell": {"a": 5.831, "b": 7.073, "c": 12.142}, "sites": [["Ra", "2a", 0, 0, 0], ["Ra", "2b", 0.5, 0, 0.3309], ["V", "4c", 0.2567, 0, 0.659], ["Se", "4d", 0, 0.2462, 0.2529], ["S", "2a", 0, 0, 0.505], ["S", "2b", 0.5, 0, 0.8218], ["S", "4e", 0.5, 0.2425, 0.5784]]}}, "notes_on_the_results": {"notes": ["Through its 4 Se and 8 S, each Ra shares faces with 8 Ra and 6 V, and corners with 6 Ra and 6 V. Through its 2 Se and 4 S, V shares faces with 6 Ra and 2 V, and corners with 6 Ra.", "The relaxed crystal is itself among the listed phases, one built by analogy with a form of BaVSeS₂."]}, "run_times": {"relaxation_and_ground_state": ["r²SCAN+rVV10 single point, 3 runs (10 atoms): from 25 s (120 k-points, light settings) to 1.9 min (120 k-points, spin-polarised, light settings) on 4 vCPUs (Intel Xeon), summing to 4.0 min.", "r²SCAN+rVV10 single point, 22 runs (spin-polarised): from 34 s (20 atoms, 60 k-points, light settings) to 11 min (20 atoms, 72 k-points, light settings) on 16 vCPUs, summing to 52 min.", "r²SCAN+rVV10 relaxation, 3 runs (spin-polarised): from 3.1 min (10 atoms, 160 k-points, 7 steps) to 18 min (20 atoms, 96 k-points, 7 steps) on 16 vCPUs (Intel Xeon), summing to 34 min.", "r²SCAN+rVV10 relaxation, 2 runs (20 atoms, spin-polarised): 7.3 min (180 k-points, 2 steps) and 97 min (100 k-points, 17 steps) on 32 vCPUs (Intel Xeon).", "r²SCAN+rVV10 relaxation, with its SCF unconverged, 2 runs (20 atoms, spin-polarised): 13 min (100 k-points) and 28 min (180 k-points, 2 steps) on 16 vCPUs (Intel Xeon).", "r²SCAN+rVV10 single point with band energies (10 atoms, 512 k-points, bands at 172 k-points, spin-polarised): 2.7 min on 16 vCPUs (Intel Xeon).", "r²SCAN+rVV10 single point with density of states (10 atoms, 90 k-points, 720-point k-mesh for the density of states, spin-polarised): 71 s on 16 vCPUs (Intel Xeon).", "r²SCAN+rVV10+SOC single point with density of states (10 atoms, 90 k-points, 720-point k-mesh for the density of states): 3.9 min on 16 vCPUs (Intel Xeon).", "Together these used 92 vCPU-hours."]}}